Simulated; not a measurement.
{"formula": "CsKWS4", "space_group": "P2_1/m", "property": "spin–orbit splittings at the band edges", "method": {"name": "r²SCAN with spin–orbit coupling", "program": "dft", "known_error": "In our tests on 11 semiconductors with no atom heavier than tellurium, r²SCAN's split-off energies were typically 5% under the measured ones (in Carrier and Wei, arXiv:cond-mat/0403409), while its gaps are usually too narrow, and its spin splittings have had only one test against measurement (Sakano et al., arXiv:1205.3005)."}, "notes": ["The bands, and so the gap, were made self-consistent with spin–orbit coupling, with no atom moved.", "The crystal has an inversion, which with time reversal keeps every level twofold, so no band's spins are split.", "Coordinates of k are in the reciprocal axes of the conventional cell.", "The remaining notes are on the crystal's structure and ground state.", "The gap in r²SCAN+rVV10 is typically 20 to 30% too narrow, by our tests."], "values": {"r²SCAN_gap_without_the_coupling_eV": 2.32, "r²SCAN_gap_with_the_coupling_eV": 2.31, "valence_top_at": "zone-boundary point k = (0.5, 0, −0.5)", "conduction_bottom_at": "near k = (0.25, 0, 0.08)", "valence_spin_splitting_meV": 0, "valence_spin_splitting_coefficient_α_eV_Å": 0, "conduction_spin_splitting_meV": 0, "conduction_spin_splitting_coefficient_α_eV_Å": 0}, "structure": {"cell": {"a": 6.488, "b": 6.996, "c": 9.776, "beta": 107.14}, "sites": [["Cs", "2e", 0.2289, 0.25, 0.1079], ["K", "2e", 0.8065, 0.25, 0.5075], ["W", "2e", 0.3827, 0.25, 0.7179], ["S", "2e", 0.3022, 0.25, 0.482], ["S", "2e", 0.733, 0.25, 0.8159], ["S", "4f", 0.2426, -0.0032, 0.7867]], "relaxed_in": "r²SCAN+rVV10", "starting_structure": "a calculated one from the Alexandria database"}, "ground_state": {"method": "r²SCAN+rVV10", "program": "dft", "energy_above_hull_meV_per_atom": 0, "magnetic_order": "none"}, "notes_on_the_results": {"notes": ["Without the coupling, neither edge is a threefold level that lies clear of the other bands, so no split-off energy is given."]}, "run_times": {"this_property": ["r²SCAN single point, 2 runs (14 atoms): 18 s (24 k-points) and 26 s (90 k-points) on 4 vCPUs (Intel Xeon).", "r²SCAN single point with band energies, 2 runs (14 atoms, 24 k-points): 6 s (bands at 35 k-points) and 15 s (bands at 79 k-points) on 16 vCPUs.", "r²SCAN single point with band energies (14 atoms, 24 k-points, bands at 10 k-points): 22 s on 4 vCPUs (Intel Xeon).", "r²SCAN+SOC single point with band energies (14 atoms, 24 k-points, with a search for the band edges over many further k-points): 20 s on 16 vCPUs (Intel Xeon).", "Together these used 15 vCPU-minutes."]}}